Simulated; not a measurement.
{"formula": "NaY2TaO6", "space_group": "R3", "property": "effective masses", "method": {"name": "r²SCAN without spin–orbit coupling or phonons, as the bare bands' conductivity masses, averaged over each edge's carriers at 300 K", "program": "The DFT code and BoltzTraP2 26.3.1"}, "notes": ["A carrier's mass is the harmonic mean over directions.", "The distance to the next band is the least at one k-point, among the states within 0.1 eV of the edge.", "Spin–orbit coupling on its heavy atoms can change the masses markedly.", "Coordinates of k are in the reciprocal axes of the conventional cell.", "The remaining notes are on the crystal's structure and ground state.", "In a wide-gap oxide of Ti, V, Nb, Ta, Mo or W, the gap in r²SCAN is typically 0 to 15% below the measured edge of absorption, by our tests."], "caution": "Some of these results are doubtful; see the notes after them.", "values": {"electron_mass_mₑ": 5.2, "electron_masses_by_direction_mₑ": {"in the ab plane": 6.0, "along c": 4.0}, "electron_density_of_states_mass_mₑ": 13, "effective_density_of_conduction_states_at_300_K_per_cm3": 1.2e+21, "conduction_bottom_at": "zone-boundary point k = (0, 0.5, 1)", "distance_to_the_next_conduction_band_eV": 0.03, "hole_mass_mₑ": 12, "hole_masses_by_direction_mₑ": {"in the ab plane": 11, "along c": 18}, "hole_density_of_states_mass_mₑ": 30, "effective_density_of_valence_states_at_300_K_per_cm3": 4.1e+21, "valence_top_at": "near k = (0.47, −0.12, 0.7)", "distance_to_the_next_valence_band_eV": 0.01}, "structure": {"cell": {"a": 5.63, "c": 14.845}, "sites": [["Na", "3a", 0, 0, 0], ["Y", "3a", 0, 0, 0.2209], ["Y", "3a", 0, 0, 0.724], ["Ta", "3a", 0, 0, 0.5163], ["O", "9b", 0.0427, 0.3465, 0.1204], ["O", "9b", 0.0685, 0.6786, 0.2749]], "relaxed_in": "r²SCAN", "starting_structure": "a calculated one from the Alexandria database"}, "ground_state": {"method": "r²SCAN", "program": "dft", "energy_above_hull_meV_per_atom": 46, "magnetic_order": "none"}, "notes_on_the_results": {"notes": ["The valence band comes within 0.02 eV of its top at a point near k = (0.03, 0.25, 1.44) too.", "The remaining notes are on the crystal's structure and ground state.", "Another structure of this formula, one built by analogy with a form of NaLa₂TaO₆, in space group P2_1/c, lies 14 meV per atom below the crystal."], "on_the_method": {"known_error": "We have no test on bands as narrow as its electrons' and holes', whose masses depend strongly on the functional, and whose real carriers often hop as small polarons."}}, "run_times": {"this_property": ["r²SCAN single point with band energies, 2 runs (10 atoms, 4×4×4 k-mesh): 4 s (bands at 1 k-point) and 19 s (bands at 74 k-points) on 4 vCPUs (Intel Xeon).", "r²SCAN single point with band energies, 4 runs (10 atoms, 4×4×4 k-mesh): from 12 s (bands at 298 k-points) to 26 s (bands at 320 k-points) on 16 vCPUs (Intel Xeon), summing to 66 s.", "BoltzTraP2, band interpolation and Boltzmann transport (10 atoms, 7 bands, 608 irreducible k-points): 14 s on 4 vCPUs (AMD EPYC).", "Together these used 20 vCPU-minutes."]}}